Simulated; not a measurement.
{"formula": "La4RhSn2", "space_group": "P2_1/m", "property": "magnetic ground state among collinear orders", "method": {"name": "r²SCAN", "program": "dft", "known_error": "On metals with no moment on V to Ni or in an f shell in our tests, it told rightly whether a magnet has a net moment or is an antiferromagnet in 4 of 7, gave moments to 7 of 18 that have no magnetic order, and made weak magnets' moments several times too large. Its competing phases and elements may have used any of our builds. Put on one zero, their energies agreed within 0.13 meV per atom in nine of ten, but about one magnetic run in fifty ended in another state."}, "notes": ["The values with spin–orbit coupling rest on a further run, with no atom moved and the spins started along c. All the others leave it out.", "The polarisation is averaged over about 0.1 eV."], "caution": "Some of these results are doubtful; see the notes after them.", "structure": {"cell": {"a": 6.88, "b": 7.145, "c": 9.55, "beta": 105.7}, "sites": [["La", "2e", 0.1878, 0.25, 0.1009], ["La", "2e", 0.7488, 0.25, 0.6131], ["La", "4f", 0.2929, 0.0022, 0.747], ["Rh", "2e", 0.4765, 0.25, 0.3715], ["Sn", "2e", 0.1192, 0.25, 0.4345], ["Sn", "2e", 0.6868, 0.25, 0.9491]], "relaxed_in": "r²SCAN", "starting_structure": "a calculated one from the Alexandria database"}, "values": {"magnetic_order": "ferromagnetic", "kind_of_order_is_decided_in_this_method": false, "net_moment_μB_per_formula_unit": 0.33, "magnetisation_T": 0.017, "spin_polarisation_at_fermi_level_percent": 27, "with_spin_orbit": {"net_spin_moment_μB_per_formula_unit": 0.36}, "without_it_on_the_same_k_points": {"net_spin_moment_μB_per_formula_unit": 0.36}, "list_of_orders": [{"order": "parallel spins", "energy_meV_per_magnetic_atom": 0}, {"order": "no moments", "energy_meV_per_magnetic_atom": 2.1}]}, "ground_state": {"method": "r²SCAN", "program": "dft", "energy_above_hull_meV_per_atom": 83}, "notes_on_the_results": {"notes": ["By their coarse meshes of k-points, the list's energies can be several meV off.", "The magnetic order is undecided, since the lowest states are too close to rank with confidence. One of them has no moments, and the values are for another. The moment lies between the atoms. DFT often gives a metal weak moments that the real one lacks, so this one's may not be real.", "No state is clearly lower than this one, of those found from eight collinear starts. The list's distances and energies, per La or Rh atom, are from rougher runs with fewer k-points, on the structure relaxed from parallel spins. With the two compared states relaxed and with the full k-points, the best other state lies 1.7 meV per La or Rh atom higher. Most of the moment lies outside the spheres of the atoms that count as magnetic, so these energies aren't couplings between those atoms' spins. One rougher run, whose opposed spins are slight within the atomic spheres, ended 0.9 meV per La or Rh atom below parallel spins, and isn't counted among the other states."]}}